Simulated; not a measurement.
{"formula": "Al2SiSe", "space_group": "I-42d", "property": "Bader charges", "method": {"name": "r²SCAN, with Bader's analysis of the density", "program": "our DFT code", "known_error": "In our tests on over 100 crystals, our DFT code's and VASP's mean charges of an element differed by 0.01 e in the median, and by about 0.3 e at most, in perchlorates, where our DFT code's match a calculation with all the electrons."}, "notes": ["A Bader charge is not an oxidation state: in a salt it's usually smaller, and in an alloy it also counts how the atoms share the space.", "Our own script averages the atoms' charges, and gives any maximum of the density on a bond between two like atoms of a non-metal or metalloid to those atoms.", "The remaining notes are on the crystal's structure and ground state.", "The gap in r²SCAN is typically 20 to 30% too narrow, by our tests."], "values": {"mean_charges_e": {"Al": 1.96, "Si": -2.33, "Se": -1.59}, "mean_basin_volumes_Å3": {"Al": 8.5, "Si": 40.0, "Se": 36.7}}, "structure": {"cell": {"a": 5.702, "c": 11.528}, "sites": [["Al", "8d", 0.2298, 0.25, 0.125], ["Si", "4a", 0, 0, 0], ["Se", "4b", 0, 0, 0.5]], "relaxed_in": "r²SCAN", "starting_structure": "a calculated one from the Alexandria database"}, "ground_state": {"method": "r²SCAN", "program": "our DFT code", "energy_above_hull_meV_per_atom": 71, "magnetic_order": "none"}, "run_times": {"this_property": ["Our DFT code, r²SCAN single point with Bader charges (8 atoms, 200 k-points): 17 s on 4 vCPUs (AMD EPYC)."]}}